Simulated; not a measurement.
{"material": "amorphous Ga₂Si₂O₇ on GaN", "family": "amorphous insulators on GaN and silicon carbide", "design": {"channel": "GaN", "host": "Ga", "guest": "Si", "share": 0.5, "nitrogen": 0}, "what": "one cell of amorphous Ga₂Si₂O₇", "formula": "Ga22O77Si22", "method": "Quenched from the melt with the learned potential PET-MAD, which also gave the vibrations, and relaxed with its cell in r²SCAN (our DFT code). The gap with vibrations is from one snapshot, so its difference from the gap at rest is noisy. A gap is at Γ. It passes over one filled level for every 20 anions, and up to as many empty ones that are spread over fewer than ten atoms. The optical permittivity is from r²SCAN in VASP.", "check_against_measurements": {"summary": "Barriers for holes were compared with 18 photoemission values from three groups, mostly of simple oxides on GaN. A change of insulator within one group's values was 0.63 eV off, against 1.03 eV for predicting no change, but among the metal oxides alone it was hardly better than predicting no change. Barriers for electrons failed the same check (1.6 eV off, no better than no change), and oxynitrides, the interface's own dipole and the other properties are unchecked.", "properties": {"barrier for holes": {"bar": "missed, with an error in a change of 0.63 eV, where 0.5 was allowed and predicting no change gives 1.03", "least_change_taken_as_resolved": "0.65 eV"}}, "failed": {"barrier for electrons": "an error in a change of 1.63 eV, against a bar of 0.50 and 1.60 for predicting no change"}}, "known_limit": "Against 12 measured cases on GaN and SiC, ten of this method's conduction edges were within about 0.8 eV, as often high as low. MgO's was about 3 eV too low, and that of an oxide of Al and Ti 1.5 eV too high. So a change in the barrier for electrons between insulators was no better than predicting none.", "caveats": ["By our own rule, a cell is partly crystallised if its cations' strongest Bragg peak is over half a perfect crystal's. Glassy ones have 0.15 to 0.4 of it, and some lie between.", "The hybrid's gaps of these glasses can miss those of real films by about 2 eV either way. Silica's is 9.9 eV against a measured 8.9 (Afanas'ev and Stesmans, 2000), and MgO's barriers on GaN are 2.3 eV for holes and 0.1 for electrons, against a measured 1.2 and 2.8 (Supardan and colleagues, 2019)."], "quench_ps": 14.1, "partly_crystallised": false, "density_g_cm3": 3.241, "optical_permittivity_zz": 2.513, "gap_ev": {"r2scan": 3.792, "hse06": 4.987, "dielectric_dependent_pbe0": 7.28, "dielectric_dependent_pbe0_with_vibrations": 6.858}, "cations": {"Ga": {"anions_around": 4.182, "median_bond_angstrom": 1.872}, "Si": {"anions_around": 4.0, "median_bond_angstrom": 1.62}}, "largest_force_left_ev_angstrom": 0.025, "structure_from_learned_potential": {"lattice_angstrom": [[12.041, 0.0, 0.0], [0.0, 12.041, 0.0], [0.0, 0.0, 12.041]], "sites_fractional": [["Ga", 0.4176, 0.8418, 0.4449], ["Si", 0.7341, 0.1379, 0.4225], ["O", 0.8478, 0.6288, 0.7087], ["Ga", 0.6804, 0.3348, 0.8435], ["O", 0.8287, 0.1612, 0.3272], ["O", 0.7615, 0.4599, 0.904], ["O", 0.7249, 0.4002, 0.7081], ["Si", 0.0009, 0.3667, 0.1398], ["Si", 0.0587, 0.7775, 0.9532], ["O", 0.1367, 0.9828, 0.6651], ["Si", 0.5446, 0.9918, 0.0229], ["O", 0.5382, 0.9208, 0.4839], ["Ga", 0.145, 0.5704, 0.0823], ["O", 0.4362, 0.1138, 0.7913], ["O", 0.386, 0.7426, 0.5504], ["O", 0.9817, 0.9038, 0.4624], ["Ga", 0.1154, 0.1826, 0.4593], ["O", 0.4425, 0.5579, 0.8816], ["O", 0.6858, 0.8197, 0.3562], ["Si", 0.1021, 0.128, 0.2006], ["O", 0.6293, 0.2484, 0.099], ["O", 0.6715, 0.7095, 0.9504], ["O", 0.9361, 0.8278, 0.6793], ["O", 0.2442, 0.487, 0.8084], ["O", 0.5633, 0.3658, 0.2729], ["Si", 0.805, 0.4653, 0.0364], ["O", 0.5344, 0.3043, 0.8531], ["O", 0.0942, 0.6405, 0.9466], ["Ga", 0.432, 0.5485, 0.0299], ["O", 0.6582, 0.0545, 0.0054], ["O", 0.435, 0.8154, 0.295], ["Ga", 0.7959, 0.8974, 0.6934], ["Ga", 0.2602, 0.9978, 0.577], ["O", 0.4377, 0.0711, 0.0077], ["O", 0.2678, 0.0012, 0.9049], ["Ga", 0.8132, 0.7168, 0.0141], ["O", 0.2684, 0.392, 0.501], ["O", 0.0923, 0.6237, 0.2096], ["Si", 0.4232, 0.9235, 0.2145], ["Si", 0.1422, 0.4295, 0.4912], ["O", 0.0688, 0.6549, 0.6904], ["O", 0.0992, 0.4301, 0.0755], ["O", 0.5136, 0.774, 0.7329], ["Ga", 0.834, 0.4942, 0.7675], ["O", 0.123, 0.8317, 0.0565], ["Ga", 0.8927, 0.1655, 0.6214], ["O", 0.4827, 0.4184, 0.0788], ["Si", 0.4909, 0.2335, 0.7473], ["O", 0.5856, 0.2305, 0.6552], ["O", 0.0844, 0.4399, 0.6132], ["O", 0.3285, 0.8992, 0.6922], ["O", 0.9902, 0.4583, 0.801], ["O", 0.7694, 0.1991, 0.5384], ["Si", 0.9768, 0.7792, 0.4169], ["O", 0.7232, 0.8997, 0.8189], ["Ga", 0.5936, 0.7686, 0.0741], ["O", 0.3339, 0.8647, 0.1271], ["O", 0.7989, 0.9612, 0.2302], ["O", 0.9232, 0.2963, 0.6832], ["Ga", 0.2061, 0.919, 0.7872], ["Ga", 0.3516, 0.7059, 0.1894], ["Ga", 0.6127, 0.806, 0.8376], ["Si", 0.5249, 0.2903, 0.3768], ["O", 0.06, 0.3276, 0.439], ["Si", 0.5903, 0.3714, 0.1408], ["Ga", 0.3249, 0.1089, 0.3744], ["O", 0.9379, 0.6898, 0.5122], ["O", 0.9272, 0.7932, 0.9604], ["O", 0.4176, 0.516, 0.6647], ["O", 0.9509, 0.4146, 0.2564], ["O", 0.5435, 0.9323, 0.1486], ["O", 0.1836, 0.0737, 0.1122], ["O", 0.7867, 0.4023, 0.4702], ["O", 0.2993, 0.2274, 0.9163], ["O", 0.5341, 0.8728, 0.9587], ["O", 0.2515, 0.1419, 0.5203], ["O", 0.3118, 0.9553, 0.4442], ["O", 0.8242, 0.1415, 0.1101], ["O", 0.2948, 0.6044, 0.079], ["O", 0.1714, 0.1415, 0.3196], ["Si", 0.6667, 0.8931, 0.4702], ["O", 0.8802, 0.0279, 0.6789], ["Si", 0.7817, 0.8322, 0.2636], ["Si", 0.8619, 0.0781, 0.2217], ["Si", 0.0344, 0.3614, 0.7119], ["O", 0.756, 0.2275, 0.9161], ["O", 0.7242, 0.838, 0.5757], ["Si", 0.1537, 0.6369, 0.3267], ["Si", 0.3928, 0.774, 0.6792], ["O", 0.4889, 0.6706, 0.1185], ["O", 0.6183, 0.1936, 0.3903], ["O", 0.8925, 0.3657, 0.0573], ["O", 0.1279, 0.2817, 0.7607], ["O", 0.8943, 0.7748, 0.3081], ["O", 0.1086, 0.827, 0.8409], ["O", 0.1245, 0.5347, 0.4129], ["O", 0.3768, 0.2982, 0.6982], ["O", 0.0056, 0.1143, 0.5317], ["Ga", 0.2207, 0.9433, 0.0547], ["Ga", 0.9038, 0.3749, 0.3886], ["O", 0.8648, 0.5823, 0.051], ["O", 0.4044, 0.2382, 0.3726], ["Si", 0.7192, 0.1727, 0.0313], ["O", 0.732, 0.0092, 0.4464], ["Ga", 0.3994, 0.3979, 0.5737], ["O", 0.0513, 0.2444, 0.1621], ["Ga", 0.1047, 0.5714, 0.8068], ["Ga", 0.9976, 0.96, 0.5991], ["Si", 0.9484, 0.6957, 0.6472], ["Ga", 0.2632, 0.323, 0.8057], ["O", 0.696, 0.453, 0.1148], ["O", 0.9932, 0.0525, 0.2266], ["O", 0.7358, 0.7737, 0.1463], ["O", 0.1024, 0.7474, 0.3829], ["O", 0.3896, 0.0417, 0.2551], ["Ga", 0.6837, 0.3331, 0.5726], ["O", 0.5328, 0.3691, 0.4929], ["O", 0.2864, 0.6506, 0.3123], ["Si", 0.3624, 0.5618, 0.7763], ["Si", 0.3592, 0.1094, 0.9041], ["O", 0.3151, 0.6877, 0.7529]]}, "structure_after_r2scan": {"lattice_angstrom": [[11.828, 0.018, -0.015], [0.018, 12.194, 0.187], [-0.015, 0.187, 12.025]], "sites_fractional": [["Ga", 0.417, 0.8433, 0.4478], ["Si", 0.7314, 0.136, 0.4237], ["O", 0.8468, 0.6361, 0.7102], ["Ga", 0.678, 0.3382, 0.8383], ["O", 0.8215, 0.1607, 0.323], ["O", 0.758, 0.4618, 0.9001], ["O", 0.7225, 0.4068, 0.7023], ["Si", 0.0039, 0.3625, 0.1343], ["Si", 0.0592, 0.7736, 0.9516], ["O", 0.1389, 0.9896, 0.6671], ["Si", 0.5438, 0.9902, 0.0223], ["O", 0.5378, 0.9226, 0.4875], ["Ga", 0.1435, 0.5698, 0.0838], ["O", 0.4359, 0.1148, 0.7959], ["O", 0.384, 0.7435, 0.5538], ["O", 0.9954, 0.9076, 0.4617], ["Ga", 0.1195, 0.1852, 0.4581], ["O", 0.4472, 0.5575, 0.8842], ["O", 0.6863, 0.8231, 0.3616], ["Si", 0.1011, 0.1245, 0.2006], ["O", 0.6258, 0.2486, 0.0938], ["O", 0.6697, 0.7103, 0.957], ["O", 0.9411, 0.8305, 0.6792], ["O", 0.2458, 0.4848, 0.8115], ["O", 0.5704, 0.3595, 0.2728], ["Si", 0.8058, 0.464, 0.0313], ["O", 0.5298, 0.3065, 0.8535], ["O", 0.092, 0.6379, 0.9453], ["Ga", 0.433, 0.5522, 0.033], ["O", 0.6562, 0.0568, 0.0034], ["O", 0.4349, 0.8131, 0.2999], ["Ga", 0.7985, 0.8982, 0.6971], ["Ga", 0.2648, 0.0002, 0.5789], ["O", 0.4332, 0.0675, 0.0128], ["O", 0.2638, 0.0022, 0.9064], ["Ga", 0.8137, 0.7145, 0.0202], ["O", 0.271, 0.3988, 0.4983], ["O", 0.0858, 0.6252, 0.207], ["Si", 0.4244, 0.9202, 0.2169], ["Si", 0.1413, 0.4312, 0.4894], ["O", 0.0716, 0.6541, 0.6896], ["O", 0.1065, 0.429, 0.0772], ["O", 0.5157, 0.7698, 0.7359], ["Ga", 0.8299, 0.4999, 0.7634], ["O", 0.1244, 0.8245, 0.0553], ["Ga", 0.8936, 0.1662, 0.6214], ["O", 0.4787, 0.4204, 0.0835], ["Si", 0.4901, 0.234, 0.75], ["O", 0.5895, 0.2325, 0.661], ["O", 0.0818, 0.44, 0.6105], ["O", 0.3308, 0.8971, 0.6952], ["O", 0.9872, 0.4584, 0.7976], ["O", 0.7689, 0.2005, 0.5351], ["Si", 0.9833, 0.7863, 0.4167], ["O", 0.7251, 0.8994, 0.8227], ["Ga", 0.5933, 0.772, 0.0782], ["O", 0.3338, 0.8636, 0.1297], ["O", 0.7903, 0.9647, 0.2283], ["O", 0.9203, 0.2951, 0.6817], ["Ga", 0.2068, 0.921, 0.7889], ["Ga", 0.3507, 0.7059, 0.1892], ["Ga", 0.6132, 0.8062, 0.8408], ["Si", 0.5217, 0.2865, 0.3757], ["O", 0.0625, 0.3287, 0.4377], ["Si", 0.5901, 0.3687, 0.1393], ["Ga", 0.3266, 0.1063, 0.3704], ["O", 0.9401, 0.698, 0.5126], ["O", 0.9257, 0.7913, 0.9591], ["O", 0.4217, 0.5129, 0.6679], ["O", 0.9502, 0.4068, 0.2493], ["O", 0.5462, 0.9258, 0.1482], ["O", 0.1823, 0.0659, 0.1155], ["O", 0.7886, 0.4031, 0.4664], ["O", 0.2962, 0.2254, 0.9198], ["O", 0.5321, 0.8755, 0.9575], ["O", 0.2573, 0.1427, 0.5192], ["O", 0.3096, 0.9561, 0.4454], ["O", 0.8237, 0.1432, 0.1062], ["O", 0.2939, 0.6086, 0.0778], ["O", 0.1715, 0.1406, 0.3186], ["Si", 0.6685, 0.8939, 0.4749], ["O", 0.881, 0.0284, 0.6785], ["Si", 0.7805, 0.8365, 0.2656], ["Si", 0.8567, 0.0793, 0.2206], ["Si", 0.031, 0.3623, 0.7112], ["O", 0.7545, 0.229, 0.9102], ["O", 0.726, 0.8371, 0.5816], ["Si", 0.1501, 0.6363, 0.3236], ["Si", 0.3926, 0.7721, 0.6823], ["O", 0.4902, 0.6707, 0.122], ["O", 0.6089, 0.1841, 0.3946], ["O", 0.8966, 0.3655, 0.0482], ["O", 0.1267, 0.2839, 0.7619], ["O", 0.8985, 0.7852, 0.3089], ["O", 0.1113, 0.8241, 0.8393], ["O", 0.1153, 0.5355, 0.4104], ["O", 0.3741, 0.2969, 0.6974], ["O", 0.0049, 0.1177, 0.528], ["Ga", 0.2169, 0.9396, 0.0554], ["Ga", 0.9063, 0.375, 0.3852], ["O", 0.8661, 0.5789, 0.0486], ["O", 0.3981, 0.2393, 0.3633], ["Si", 0.7166, 0.1743, 0.0266], ["O", 0.7366, 0.0088, 0.4523], ["Ga", 0.4014, 0.3999, 0.5757], ["O", 0.053, 0.24, 0.1554], ["Ga", 0.1047, 0.5691, 0.8079], ["Ga", 0.9997, 0.9638, 0.5974], ["Si", 0.9503, 0.7008, 0.6475], ["Ga", 0.263, 0.324, 0.8087], ["O", 0.6976, 0.4486, 0.112], ["O", 0.9897, 0.052, 0.2298], ["O", 0.7379, 0.7738, 0.1514], ["O", 0.1073, 0.7484, 0.3781], ["O", 0.3958, 0.0377, 0.2562], ["Ga", 0.6852, 0.3338, 0.5702], ["O", 0.5318, 0.3636, 0.4905], ["O", 0.2855, 0.6433, 0.3095], ["Si", 0.3658, 0.5592, 0.7783], ["Si", 0.3557, 0.109, 0.9076], ["O", 0.315, 0.6831, 0.7541]]}, "run_times": ["r²SCAN and HSE06 on the channel's crystal in our DFT code (4 atoms): 11 s on 16 vCPUs (Intel Xeon).", "melt, quench and vibrations of the glass with PET-MAD, 6 runs (121 atoms): 2,472 to 2,570 s each on 4 vCPUs (AMD EPYC).", "r²SCAN relaxation of the glass in our DFT code, 6 runs (121 atoms): 271 to 536 s each on 16 vCPUs (AMD EPYC, Intel Xeon).", "levels of the glass in our DFT code, once with HSE06 and twice with dielectric-dependent PBE0, 6 runs (121 atoms): 306 to 722 s each on 16 vCPUs (AMD EPYC).", "melt and quench of the insulator on the channel with PET-MAD, 10 runs (298 atoms): 1,031 to 2,038 s each on 16 vCPUs (AMD EPYC, Intel Xeon).", "r²SCAN relaxation of the stack in our DFT code, 10 runs (388 atoms): 245 to 901 s each on 16 vCPUs (AMD EPYC, Intel Xeon)."]}